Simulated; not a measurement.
{"formula": "Sc6Ni2Zn", "space_group": "Immm", "property": "relaxed structure and formation energy", "method": {"name": "r²SCAN", "program": "dft", "known_error": "On alloys and other crystals with few anions or none in our tests, it missed measured formation enthalpies by 0.05 eV per atom and volumes by 1.5% on average. Its competing phases and elements may have used any of our builds. Put on one zero, their energies agreed within 0.13 meV per atom in nine of ten, but about one magnetic run in fifty ended in another state."}, "notes": ["A learned potential took the relaxation's first steps, and DFT finished it. No distortion of lower symmetry was looked for, except any that an order of spins or orbitals brings, so the crystal may be unstable against one.", "The hull is built from a list of measured and predicted phases of these elements, in the same method. Most of those were relaxed by a learned potential and then loosely by DFT, which in a few left the potential's cell as it was.", "In our tests the cohesive energies of 22 transition metals missed by 0.4 eV per atom on average, and a compound carries its elements' errors in proportion.", "The states at the Fermi level are averaged over about 0.1 eV.", "A label such as Sc1 counts that element's sites, in the structure's order.", "The formation energy is relative to hcp Sc (ferromagnetic in r²SCAN, unlike the real metal; the moments lower that metal by about 40 meV per Sc atom), ferromagnetic fcc Ni and hcp Zn.", "Our list of phases has no other structure of this formula, so none was compared."], "structure": {"cell": {"a": 8.727, "b": 8.81, "c": 9.146}, "sites": [["Sc", "8l", 0, 0.3011, 0.2386], ["Sc", "8m", 0.2024, 0, 0.1736], ["Sc", "8n", 0.2797, 0.318, 0], ["Ni", "4g", 0, 0.1492, 0], ["Ni", "4i", 0, 0, 0.3747], ["Zn", "2b", 0, 0.5, 0.5], ["Zn", "2d", 0.5, 0, 0.5]], "relaxed_in": "r²SCAN", "before_relaxation": {"source": "a calculated one from the Alexandria database", "space_group": "Immm", "cell": {"a": 8.75, "b": 8.8, "c": 9.23}, "sites": [["Sc", "8l", 0, 0.3014, 0.2397], ["Sc", "8m", 0.2034, 0, 0.1747], ["Sc", "8n", 0.2796, 0.3175, 0], ["Ni", "4g", 0, 0.1502, 0], ["Ni", "4i", 0, 0, 0.3733], ["Zn", "2b", 0, 0.5, 0.5], ["Zn", "2d", 0.5, 0, 0.5]]}}, "values": {"formation_energy_eV_per_atom": -0.319, "energy_above_hull_meV_per_atom": 8, "cohesive_energy_eV_per_atom": 4.2, "band_gap_eV": 0.0, "states_at_fermi_level_per_eV_per_atom": 0.92, "unenhanced_sommerfeld_coefficient_mJ_per_K2_per_mol_of_atoms": 2.17, "density_g_per_cm3": 4.27, "volume_Å3_per_atom": 19.53, "magnetic_order": "none", "dimensions_of_bonding": 3, "is_polar": false, "nearest_neighbours_Å": {"Ni–Ni": 2.29, "Sc–Ni": 2.55, "Sc–Zn": 2.8}, "neighbours": {"Sc1": "2 Ni at 2.56 and 2.93 Å, 2 Zn at 2.80 and 2.96 Å and 9 Sc at 3.23 to 3.51 Å", "Sc2": "3 Ni (1 at 2.55 and 2 at 2.71 Å), 1 Zn at 3.04 Å and 9 Sc at 3.18 to 3.39 Å", "Sc3": "3 Ni (2 at 2.75 and 1 at 2.86 Å), 2 Zn at 2.92 and 3.40 Å and 9 Sc at 3.21 to 3.39 Å", "Ni1": "8 Sc (2 at 2.56, 4 at 2.71 and 2 at 2.86 Å), 1 Ni at 2.63 Å and 1 Zn at 3.09 Å", "Ni2": "1 Ni at 2.29 Å and 8 Sc (2 at 2.55, 4 at 2.75 and 2 at 2.93 Å)", "Zn1": "12 Sc (4 at 2.96, 4 at 3.04 and 4 at 3.40 Å) [icosahedron]", "Zn2": "8 Sc (4 at 2.80 and 4 at 2.92 Å) and 2 Ni at 3.09 Å"}, "lowest_mixture_of_other_formulas": [{"formula": "Sc10NiZn3", "space_group": "P6_3/mmc", "share_of_atoms": 0.518, "formation_energy_eV_per_atom": -0.282, "structure_is_by_analogy": true}, {"formula": "Sc2Ni", "space_group": "Pnma", "share_of_atoms": 0.333, "formation_energy_eV_per_atom": -0.337, "structure_is_by_analogy": true}, {"formula": "ScNi", "space_group": "Pm-3m", "share_of_atoms": 0.148, "formation_energy_eV_per_atom": -0.466, "structure_is_from": "the Materials Project"}], "energy_above_that_mixture_meV_per_atom": 8}, "notes_on_the_results": {"notes": ["The relaxed crystal is itself among the listed phases, one from Alexandria.", "No lower state came from starting with parallel or opposed spins."]}, "run_times": {"relaxation_and_ground_state": ["The learned potential PET-OMat, first guess at the structure, which DFT may not use (18 atoms): 7 s on 4 vCPUs (Intel Xeon).", "r²SCAN single point, 2 runs (18 atoms): 12 s (5×5×5 k-mesh, light settings) and 22 s (3×3×3 k-mesh, spin-polarised) on 4 vCPUs (AMD EPYC).", "r²SCAN single point, 19 runs (18 atoms): from 12 s to 55 s (both of those: 5×5×5 k-mesh, spin-polarised, light settings) on 16 vCPUs (AMD EPYC), summing to 6.7 min.", "r²SCAN relaxation (18 atoms, 108 k-points, 6 steps): 21 s on 16 vCPUs (AMD EPYC).", "r²SCAN single point with band energies (18 atoms, 5×5×5 k-mesh, bands at 153 k-points): 35 s on 16 vCPUs (AMD EPYC).", "Together these used 2.1 vCPU-hours."]}}